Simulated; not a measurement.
{"formula": "TiNbMo", "space_group": "Fmm2", "property": "plasma frequency and Fermi velocity", "method": {"name": "r²SCAN", "program": "The DFT code and BoltzTraP2 26.3.1", "known_error": "In our tests on 28 metals, its plasma frequencies missed the measured ones by 13% in the median and were mostly too high, most of all in the magnets Fe and FeSn, at 1.7 and 2.6 times the measured."}, "notes": ["BoltzTraP2 interpolated the bands from 4677 irreducible k-points. The sums over the Fermi surface are at 300 K, without spin–orbit coupling. The plasma frequency is Drude's, unscreened. All electrons are taken to have one mean free path λ, which isn't calculated. Correlations that make electrons heavier are left out."], "structure": {"cell": {"a": 3.213, "b": 4.703, "c": 13.286}, "sites": [["Ti", "4a", 0, 0, 0], ["Nb", "4a", 0, 0, 0.3208], ["Mo", "4a", 0, 0, 0.6582]], "relaxed_in": "r²SCAN", "starting_structure": "a calculated one, made by putting other elements into a structure from the Materials Project or the Crystallography Open Database and relaxing it with the learned potential PET-OMat"}, "values": {"plasma_frequency_eV": 5.57, "rms_fermi_velocity_1e5_m_per_s": 4.04, "resistivity_times_mean_free_path_1e-16_ohm_m2": 7.23, "lowest_plasma_frequency_eV": 5.03, "highest_plasma_frequency_eV": 5.91, "resistivity_times_mean_free_path_along_best_axis_1e-16_ohm_m2": 6.57, "resistivity_times_mean_free_path_along_worst_axis_1e-16_ohm_m2": 8.83}, "ground_state": {"method": "r²SCAN", "program": "dft", "energy_above_hull_meV_per_atom": 70, "magnetic_order": "none"}, "notes_on_the_results": {"notes": ["The plasma frequency is 5.91 eV along a, 5.71 along b and 5.03 along c, with a root mean square of 5.57. On their own k-mesh, these sums have 1.22 states per eV and atom at the Fermi level.", "The resistivity times λ is 6.57 × 10⁻¹⁶ Ω m² along a, 6.70 along b and 8.83 along c, with a harmonic mean of 7.23.", "The remaining notes are on the crystal's structure and ground state.", "Another structure of this formula, one from Alexandria in space group P3m1, lies 51 meV per atom below the crystal."]}, "run_times": {"this_property": ["r²SCAN single point with band energies, 5 runs (3 atoms, 945 k-points): from 15 s (bands at 264 k-points) to 24 s (bands at 660 k-points) on 4 vCPUs (AMD EPYC), summing to 88 s.", "r²SCAN single point with band energies, 3 runs (3 atoms, 945 k-points): from 13 s (bands at 2,339 k-points) to 15 s (bands at 2,338 k-points) on 16 vCPUs (AMD EPYC), summing to 42 s.", "BoltzTraP2, band interpolation and Boltzmann transport, 3 runs (3 atoms, 5 bands): from 8 s (264 irreducible k-points) to 23 s (1,734 irreducible k-points) on 4 vCPUs (AMD EPYC), summing to 41 s.", "BoltzTraP2, band interpolation and Boltzmann transport (3 atoms, 5 bands, 4,677 irreducible k-points): 1.9 min on 32 vCPUs (AMD EPYC).", "Together these used 80 vCPU-minutes."]}}